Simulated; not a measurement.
{"material": "amorphous Si₀.₉Ca₀.₁O₁.₉ on Si", "family": "amorphous insulators on silicon, germanium and other cubic channels", "design": {"channel": "Si", "host": "Si", "guest": "Ca", "share": 0.1, "nitrogen": 0}, "what": "one periodic stack of amorphous Si₀.₉Ca₀.₁O₁.₉ and Si(001), with two interfaces", "formula": "Ca4O98Si127", "method": "A stack is periodic, with two abrupt interfaces on Si(001), and has no native oxide, interlayer, hydrogen or fixed charge. The insulator has just enough extra anions to take the electrons of the faces' cut bonds. The insulator was melted and quenched between the faces by the learned potential PET-MAD, with every mass set to 25 u, under restraints that keep the channel whole, its back bonds free of anions, the anions apart and the film unpolarised. Then r²SCAN relaxed it for up to about eight steps at one k-point, with the channel's inner planes held, and lined up the two sides by the potentials at their atoms. The insulator's edges are medians over 6 cells of the glass alone, which PET-MAD quenched and r²SCAN relaxed. They are from PBE0 with 1/ε∞ of exact exchange, in one snapshot of PET-MAD's zero-point and 300 K vibrations. The channel's edges are HSE06's at r²SCAN's lattice, with the valence edge raised as spin–orbit coupling raises r²SCAN's. The code is our DFT code, but for the channel's lattice and spin–orbit shift and the glass's ε∞, which are VASP's.", "check_against_measurements": {"summary": "This method failed its check, against internal photoemission from one group on 12 channels and photoemission from seven groups on silicon. Between channels, a change in the insulator's conduction edge over the channel's valence edge was 0.68 eV off (root mean square), where 0.5 was allowed and predicting no change gives 0.70. A change of insulator was 0.69 eV off for electrons, against 0.64, and 0.87 for holes, against 0.92. Without silica, both were about twice as far off as predicting no change. Against internal photoemission, the conduction edges of insulators other than silica lay 0.5 eV too low on silicon, on average, and 0.5 eV too high on germanium. Barriers for holes were 0.7 eV too high on average, and Al₂O₃'s and HfO₂'s on silicon 0.9 to 2.3 eV too high. Nine of the alloy channels weren't compared, SiGe among them. The channel's gap, which the barrier for electrons subtracts, is unchecked, as are the density, the permittivity and the bonds.", "properties": {}}, "caveats": ["The potential feels no long-range field, and it sets where the ions near the interface end up, and so the interface's dipole. Melting eight pairs again in r²SCAN moved their mean barriers by up to 0.7 eV, and the standard errors leave that out.", "A stack has a gap if r²SCAN gives it over 0.3 eV at its one k-point. The others are averaged in, and the mean is unsound if they are the majority.", "By our own rule, a cell is partly crystallised if its cations' strongest Bragg peak is over half a perfect crystal's. Glassy ones have 0.15 to 0.4 of it, and some lie between.", "The hybrid's gaps of these glasses can miss those of real films by about 2 eV either way. Silica's is 9.9 eV against a measured 8.9 (Afanas'ev and Stesmans, 2000)."], "against_photoemission": "This very pair wasn't compared. In the check's SiO₂ on Si, the insulator's conduction edge over the channel's valence edge is 0.11 eV below the median of 3 series of measurements (whose values span 0.2 eV), and the barrier for holes is 1.13 eV above the median of 5 series of measurements (whose values span 0.5 eV). This design may miss by another amount.", "this_stack": {"electron_barrier_ev": 2.314, "hole_barrier_ev": 5.231, "r2scan_gap_at_one_k_point_ev": 1.31}, "mean_of_all_stacks": {"electron_barrier_ev": 2.688, "hole_barrier_ev": 4.856, "percent_with_a_gap": 70.0}, "partly_crystallised": false, "strongest_bragg_peak_of_the_cations": 0.221, "mean_atom_of_the_channel_faces": {"bonds_to_insulator_anions": 2.0, "bonds_to_insulator_cations": 0.0, "bonds_along_the_face": 0.0, "share_with_under_four_bonds": 0.0}, "largest_force_left_ev_angstrom": 0.1, "quench_ps": 13.8, "structure_from_learned_potential": {"lattice_angstrom": [[10.88, 0.0, 0.0], [0.0, 10.88, 0.0], [0.0, 0.0, 33.417]], "sites_fractional": [["Si", 0.9721, 0.9798, 0.4114], ["Si", 0.2673, 0.2843, 0.4064], ["Si", 0.9798, 0.4892, 0.4034], ["Si", 0.2618, 0.7834, 0.4051], ["Si", 0.4784, 0.9787, 0.4124], ["Si", 0.7727, 0.2814, 0.3939], ["Si", 0.4856, 0.4822, 0.3992], ["Si", 0.7778, 0.7545, 0.4097], ["Si", 0.124, 0.3795, 0.3653], ["Si", 0.3749, 0.1264, 0.3708], ["Si", 0.1212, 0.8898, 0.3666], ["Si", 0.3717, 0.6344, 0.3668], ["Si", 0.6236, 0.3809, 0.3576], ["Si", 0.878, 0.1198, 0.3655], ["Si", 0.6254, 0.8703, 0.3724], ["Si", 0.8793, 0.6315, 0.3632], ["Si", 0.0026, 0.2478, 0.3255], ["Si", 0.2516, 0.0076, 0.3265], ["Si", 0.0061, 0.7564, 0.325], ["Si", 0.2506, 0.5045, 0.3256], ["Si", 0.4961, 0.2439, 0.3249], ["Si", 0.7457, 0.9962, 0.3273], ["Si", 0.5032, 0.7531, 0.3269], ["Si", 0.7542, 0.5081, 0.3227], ["Si", 0.125, 0.125, 0.2849], ["Si", 0.375, 0.375, 0.2849], ["Si", 0.125, 0.625, 0.2849], ["Si", 0.375, 0.875, 0.2849], ["Si", 0.625, 0.125, 0.2849], ["Si", 0.875, 0.375, 0.2849], ["Si", 0.625, 0.625, 0.2849], ["Si", 0.875, 0.875, 0.2849], ["Si", 0.0, 0.0, 0.2442], ["Si", 0.25, 0.25, 0.2442], ["Si", 0.0, 0.5, 0.2442], ["Si", 0.25, 0.75, 0.2442], ["Si", 0.5, 0.0, 0.2442], ["Si", 0.75, 0.25, 0.2442], ["Si", 0.5, 0.5, 0.2442], ["Si", 0.75, 0.75, 0.2442], ["Si", 0.125, 0.375, 0.2035], ["Si", 0.375, 0.125, 0.2035], ["Si", 0.125, 0.875, 0.2035], ["Si", 0.375, 0.625, 0.2035], ["Si", 0.625, 0.375, 0.2035], ["Si", 0.875, 0.125, 0.2035], ["Si", 0.625, 0.875, 0.2035], ["Si", 0.875, 0.625, 0.2035], ["Si", 0.0, 0.25, 0.1628], ["Si", 0.25, 0.0, 0.1628], ["Si", 0.0, 0.75, 0.1628], ["Si", 0.25, 0.5, 0.1628], ["Si", 0.5, 0.25, 0.1628], ["Si", 0.75, 0.0, 0.1628], ["Si", 0.5, 0.75, 0.1628], ["Si", 0.75, 0.5, 0.1628], ["Si", 0.125, 0.125, 0.1221], ["Si", 0.375, 0.375, 0.1221], ["Si", 0.125, 0.625, 0.1221], ["Si", 0.375, 0.875, 0.1221], ["Si", 0.625, 0.125, 0.1221], ["Si", 0.875, 0.375, 0.1221], ["Si", 0.625, 0.625, 0.1221], ["Si", 0.875, 0.875, 0.1221], ["Si", 0.007, 0.9914, 0.0787], ["Si", 0.2466, 0.2558, 0.0816], ["Si", 0.9922, 0.5044, 0.082], ["Si", 0.2576, 0.7483, 0.0793], ["Si", 0.4964, 0.9984, 0.0816], ["Si", 0.7551, 0.2448, 0.0816], ["Si", 0.5013, 0.4945, 0.0796], ["Si", 0.7478, 0.7537, 0.0799], ["Si", 0.1043, 0.3706, 0.0423], ["Si", 0.3846, 0.1371, 0.0425], ["Si", 0.1498, 0.8788, 0.0346], ["Si", 0.3723, 0.6138, 0.0371], ["Si", 0.6376, 0.3715, 0.04], ["Si", 0.8646, 0.1062, 0.0401], ["Si", 0.6047, 0.8641, 0.0392], ["Si", 0.8813, 0.6344, 0.0387], ["Si", 0.9925, 0.2273, 0.0008], ["Si", 0.2371, 0.0683, 0.9964], ["Si", 0.0452, 0.7243, 0.9986], ["Si", 0.2212, 0.4974, 0.0017], ["Si", 0.5449, 0.2183, 0.0004], ["Si", 0.7227, 0.9911, 0.9991], ["Si", 0.5054, 0.7218, 0.9918], ["Si", 0.7294, 0.5287, 0.0011], ["Si", 0.0329, 0.5765, 0.6817], ["Si", 0.9741, 0.4162, 0.7495], ["O", 0.8377, 0.6864, 0.9184], ["O", 0.4999, 0.6176, 0.6883], ["Si", 0.4237, 0.6966, 0.7215], ["Si", 0.085, 0.6631, 0.4717], ["O", 0.8809, 0.608, 0.6841], ["O", 0.9926, 0.4489, 0.6472], ["O", 0.7832, 0.5795, 0.5971], ["Si", 0.7861, 0.5835, 0.7204], ["O", 0.8723, 0.1757, 0.8883], ["O", 0.3755, 0.3874, 0.4102], ["O", 0.8562, 0.5137, 0.7573], ["O", 0.3137, 0.7664, 0.6921], ["O", 0.619, 0.7769, 0.8384], ["O", 0.1774, 0.6142, 0.5046], ["Si", 0.2084, 0.2946, 0.8735], ["Si", 0.5392, 0.5922, 0.5509], ["O", 0.1248, 0.6256, 0.6448], ["O", 0.0879, 0.8625, 0.5564], ["O", 0.5324, 0.4557, 0.573], ["O", 0.0388, 0.1298, 0.535], ["O", 0.8486, 0.8056, 0.82], ["Si", 0.8722, 0.8239, 0.935], ["Si", 0.4207, 0.473, 0.7686], ["O", 0.4672, 0.0733, 0.5318], ["Si", 0.1752, 0.7971, 0.7193], ["Si", 0.2146, 0.74, 0.8093], ["O", 0.5346, 0.5002, 0.796], ["O", 0.0207, 0.553, 0.4459], ["O", 0.6349, 0.1069, 0.9832], ["O", 0.6621, 0.9056, 0.6957], ["O", 0.8916, 0.4288, 0.8967], ["Si", 0.5297, 0.3398, 0.6036], ["Si", 0.7471, 0.2694, 0.478], ["O", 0.6224, 0.6269, 0.9896], ["O", 0.901, 0.9253, 0.9005], ["O", 0.2717, 0.2134, 0.5303], ["O", 0.7335, 0.0016, 0.8501], ["O", 0.1249, 0.099, 0.7584], ["O", 0.985, 0.7455, 0.4951], ["Si", 0.933, 0.2033, 0.6935], ["Si", 0.091, 0.3404, 0.6394], ["O", 0.7472, 0.6592, 0.4473], ["Si", 0.793, 0.5382, 0.9131], ["O", 0.2279, 0.1897, 0.8424], ["O", 0.846, 0.7825, 0.5604], ["O", 0.685, 0.9176, 0.7762], ["O", 0.9643, 0.0189, 0.8327], ["Ca", 0.4796, 0.7086, 0.8826], ["O", 0.8745, 0.8667, 0.4215], ["O", 0.1004, 0.8291, 0.8251], ["Si", 0.2295, 0.55, 0.6211], ["Si", 0.3433, 0.2801, 0.9478], ["O", 0.5217, 0.4, 0.6487], ["O", 0.0656, 0.0346, 0.6082], ["Si", 0.7437, 0.7156, 0.5894], ["O", 0.6194, 0.5836, 0.5108], ["O", 0.4664, 0.4048, 0.7262], ["O", 0.1316, 0.6075, 0.9827], ["O", 0.3515, 0.6402, 0.6254], ["Si", 0.6738, 0.5446, 0.4689], ["O", 0.0202, 0.0442, 0.4534], ["O", 0.8547, 0.1332, 0.5891], ["O", 0.8176, 0.2182, 0.6608], ["O", 0.3308, 0.3074, 0.9012], ["O", 0.2971, 0.1378, 0.9565], ["Si", 0.7473, 0.1553, 0.622], ["Si", 0.6475, 0.8368, 0.7383], ["O", 0.0988, 0.1241, 0.9922], ["O", 0.5336, 0.0289, 0.4553], ["O", 0.8777, 0.2061, 0.4867], ["O", 0.6802, 0.5472, 0.883], ["Si", 0.955, 0.8353, 0.5331], ["O", 0.7507, 0.4186, 0.479], ["O", 0.1584, 0.6051, 0.8012], ["Si", 0.0037, 0.1451, 0.5823], ["O", 0.4863, 0.2846, 0.961], ["O", 0.7245, 0.8088, 0.6275], ["O", 0.282, 0.0265, 0.5766], ["O", 0.0581, 0.2768, 0.5963], ["O", 0.0491, 0.3949, 0.7899], ["O", 0.7726, 0.8977, 0.9633], ["O", 0.7195, 0.703, 0.7387], ["Si", 0.9583, 0.0848, 0.4966], ["O", 0.0645, 0.2339, 0.6722], ["O", 0.462, 0.7567, 0.948], ["O", 0.9981, 0.8017, 0.9597], ["Si", 0.9709, 0.8854, 0.8098], ["Si", 0.7125, 0.8777, 0.8234], ["Ca", 0.2204, 0.0316, 0.8104], ["Si", 0.9433, 0.293, 0.9109], ["O", 0.2341, 0.8073, 0.7637], ["O", 0.3606, 0.6035, 0.751], ["O", 0.1707, 0.74, 0.4409], ["O", 0.4001, 0.6294, 0.5384], ["O", 0.4285, 0.236, 0.5909], ["O", 0.318, 0.43, 0.5054], ["O", 0.7752, 0.4823, 0.9578], ["O", 0.4828, 0.8557, 0.6415], ["Si", 0.5249, 0.1302, 0.4912], ["Si", 0.6292, 0.9004, 0.6485], ["O", 0.6575, 0.0398, 0.631], ["O", 0.0657, 0.4723, 0.7164], ["O", 0.1888, 0.431, 0.8538], ["O", 0.2119, 0.5253, 0.5738], ["O", 0.5996, 0.7087, 0.5732], ["O", 0.6655, 0.272, 0.6049], ["Si", 0.5384, 0.472, 0.6909], ["O", 0.5019, 0.804, 0.741], ["O", 0.0871, 0.2768, 0.9016], ["O", 0.2157, 0.2687, 0.4527], ["O", 0.3692, 0.8771, 0.4219], ["Si", 0.3521, 0.7819, 0.6416], ["Ca", 0.7008, 0.5855, 0.8195], ["Si", 0.2779, 0.5485, 0.5313], ["O", 0.2974, 0.406, 0.7842], ["O", 0.5597, 0.517, 0.4394], ["Si", 0.0451, 0.007, 0.7338], ["O", 0.132, 0.9271, 0.7023], ["O", 0.2373, 0.8511, 0.6217], ["O", 0.3285, 0.759, 0.8373], ["O", 0.8762, 0.3813, 0.4095], ["Si", 0.3628, 0.1378, 0.5597], ["O", 0.9763, 0.9024, 0.7617], ["O", 0.078, 0.6934, 0.7118], ["Si", 0.307, 0.2906, 0.4909], ["Si", 0.1756, 0.4582, 0.8072], ["O", 0.2265, 0.408, 0.6389], ["O", 0.6501, 0.197, 0.506], ["Si", 0.8671, 0.0377, 0.8703], ["O", 0.9332, 0.0627, 0.7065], ["Ca", 0.7937, 0.4393, 0.6382], ["O", 0.7012, 0.2305, 0.4334], ["O", 0.9306, 0.2746, 0.9592], ["O", 0.8961, 0.9594, 0.513], ["Si", 0.1668, 0.9404, 0.5901], ["O", 0.4384, 0.2403, 0.4748], ["O", 0.2723, 0.3949, 0.9697], ["O", 0.906, 0.2973, 0.7298], ["O", 0.6879, 0.4859, 0.6991]]}, "structure_after_r2scan": {"lattice_angstrom": [[10.88, 0.0, 0.0], [0.0, 10.88, 0.0], [0.0, 0.0, 33.417]], "sites_fractional": [["Si", 0.9738, 0.9774, 0.4112], ["Si", 0.2723, 0.2825, 0.4064], ["Si", 0.9828, 0.4872, 0.4042], ["Si", 0.2652, 0.7831, 0.4062], ["Si", 0.481, 0.9759, 0.4129], ["Si", 0.7762, 0.2812, 0.3951], ["Si", 0.4874, 0.4816, 0.4012], ["Si", 0.7812, 0.7536, 0.4097], ["Si", 0.1267, 0.378, 0.3661], ["Si", 0.3788, 0.125, 0.3713], ["Si", 0.1241, 0.8877, 0.3672], ["Si", 0.3738, 0.6331, 0.3681], ["Si", 0.6257, 0.3813, 0.3594], ["Si", 0.8792, 0.1195, 0.3661], ["Si", 0.6271, 0.8687, 0.3729], ["Si", 0.8823, 0.6297, 0.3638], ["Si", 0.0035, 0.2481, 0.3257], ["Si", 0.2528, 0.0077, 0.3265], ["Si", 0.007, 0.7563, 0.325], ["Si", 0.2518, 0.5046, 0.326], ["Si", 0.4981, 0.2454, 0.3252], ["Si", 0.7465, 0.996, 0.3274], ["Si", 0.5033, 0.7523, 0.3271], ["Si", 0.7544, 0.5079, 0.3231], ["Si", 0.125, 0.125, 0.2849], ["Si", 0.375, 0.375, 0.2849], ["Si", 0.125, 0.625, 0.2849], ["Si", 0.375, 0.875, 0.2849], ["Si", 0.625, 0.125, 0.2849], ["Si", 0.875, 0.375, 0.2849], ["Si", 0.625, 0.625, 0.2849], ["Si", 0.875, 0.875, 0.2849], ["Si", 0.0, 0.0, 0.2442], ["Si", 0.25, 0.25, 0.2442], ["Si", 0.0, 0.5, 0.2442], ["Si", 0.25, 0.75, 0.2442], ["Si", 0.5, 0.0, 0.2442], ["Si", 0.75, 0.25, 0.2442], ["Si", 0.5, 0.5, 0.2442], ["Si", 0.75, 0.75, 0.2442], ["Si", 0.125, 0.375, 0.2035], ["Si", 0.375, 0.125, 0.2035], ["Si", 0.125, 0.875, 0.2035], ["Si", 0.375, 0.625, 0.2035], ["Si", 0.625, 0.375, 0.2035], ["Si", 0.875, 0.125, 0.2035], ["Si", 0.625, 0.875, 0.2035], ["Si", 0.875, 0.625, 0.2035], ["Si", 0.0, 0.25, 0.1628], ["Si", 0.25, 0.0, 0.1628], ["Si", 0.0, 0.75, 0.1628], ["Si", 0.25, 0.5, 0.1628], ["Si", 0.5, 0.25, 0.1628], ["Si", 0.75, 0.0, 0.1628], ["Si", 0.5, 0.75, 0.1628], ["Si", 0.75, 0.5, 0.1628], ["Si", 0.125, 0.125, 0.1221], ["Si", 0.375, 0.375, 0.1221], ["Si", 0.125, 0.625, 0.1221], ["Si", 0.375, 0.875, 0.1221], ["Si", 0.625, 0.125, 0.1221], ["Si", 0.875, 0.375, 0.1221], ["Si", 0.625, 0.625, 0.1221], ["Si", 0.875, 0.875, 0.1221], ["Si", 0.006, 0.9928, 0.0793], ["Si", 0.246, 0.2558, 0.082], ["Si", 0.9923, 0.5041, 0.0828], ["Si", 0.2553, 0.7498, 0.0799], ["Si", 0.4957, 0.9995, 0.0824], ["Si", 0.7539, 0.2448, 0.0824], ["Si", 0.4998, 0.4955, 0.0805], ["Si", 0.7473, 0.7536, 0.0805], ["Si", 0.1018, 0.3687, 0.0432], ["Si", 0.3819, 0.1363, 0.0432], ["Si", 0.1457, 0.8798, 0.0353], ["Si", 0.3694, 0.6137, 0.0387], ["Si", 0.6341, 0.3701, 0.0416], ["Si", 0.8622, 0.1062, 0.0413], ["Si", 0.6025, 0.864, 0.0409], ["Si", 0.8802, 0.6332, 0.0398], ["Si", 0.9882, 0.227, 0.0024], ["Si", 0.2321, 0.0689, 0.9983], ["Si", 0.042, 0.7232, 0.0004], ["Si", 0.2191, 0.4971, 0.0044], ["Si", 0.5413, 0.2187, 0.0018], ["Si", 0.7197, 0.9911, 0.0018], ["Si", 0.5036, 0.722, 0.995], ["Si", 0.7265, 0.5272, 0.0042], ["Si", 0.0355, 0.5732, 0.6809], ["Si", 0.9763, 0.4135, 0.7486], ["O", 0.8256, 0.6842, 0.9209], ["O", 0.5035, 0.6137, 0.6881], ["Si", 0.4258, 0.6918, 0.7209], ["Si", 0.0889, 0.6617, 0.4721], ["O", 0.8842, 0.6055, 0.6841], ["O", 0.9941, 0.4431, 0.648], ["O", 0.7908, 0.5811, 0.5993], ["Si", 0.7889, 0.5799, 0.72], ["O", 0.8715, 0.1709, 0.8895], ["O", 0.3778, 0.3875, 0.4141], ["O", 0.8587, 0.5107, 0.757], ["O", 0.317, 0.7643, 0.6921], ["O", 0.6212, 0.7711, 0.8388], ["O", 0.178, 0.6131, 0.5066], ["Si", 0.2017, 0.2978, 0.8755], ["Si", 0.5444, 0.5904, 0.5508], ["O", 0.1255, 0.6201, 0.6434], ["O", 0.0896, 0.8601, 0.5572], ["O", 0.5388, 0.4528, 0.5727], ["O", 0.0452, 0.1253, 0.5352], ["O", 0.8509, 0.7998, 0.821], ["Si", 0.8656, 0.8208, 0.9373], ["Si", 0.4217, 0.4672, 0.7672], ["O", 0.474, 0.0695, 0.5325], ["Si", 0.179, 0.7946, 0.7194], ["Si", 0.2177, 0.732, 0.8092], ["O", 0.535, 0.4936, 0.795], ["O", 0.0259, 0.5505, 0.447], ["O", 0.6316, 0.1063, 0.9858], ["O", 0.6621, 0.904, 0.6961], ["O", 0.8744, 0.4256, 0.8979], ["Si", 0.5344, 0.336, 0.6026], ["Si", 0.7517, 0.2677, 0.4791], ["O", 0.6212, 0.6278, 0.9945], ["O", 0.8952, 0.9208, 0.9023], ["O", 0.2778, 0.2123, 0.5305], ["O", 0.736, 0.9968, 0.8495], ["O", 0.1254, 0.096, 0.7611], ["O", 0.9878, 0.7428, 0.496], ["Si", 0.9354, 0.1988, 0.6932], ["Si", 0.0936, 0.3357, 0.6398], ["O", 0.7516, 0.6581, 0.4479], ["Si", 0.7792, 0.5368, 0.9157], ["O", 0.2182, 0.1876, 0.846], ["O", 0.848, 0.7829, 0.5611], ["O", 0.687, 0.9116, 0.7764], ["O", 0.9698, 0.0101, 0.8355], ["Ca", 0.4829, 0.7028, 0.8857], ["O", 0.8769, 0.8653, 0.4236], ["O", 0.1031, 0.8196, 0.8262], ["Si", 0.2327, 0.5448, 0.6206], ["Si", 0.3397, 0.2812, 0.9496], ["O", 0.5277, 0.3965, 0.6479], ["O", 0.071, 0.0328, 0.6089], ["Si", 0.7476, 0.7151, 0.5901], ["O", 0.63, 0.5883, 0.5122], ["O", 0.4682, 0.3996, 0.725], ["O", 0.1301, 0.6073, 0.9853], ["O", 0.3535, 0.6361, 0.6263], ["Si", 0.6781, 0.5443, 0.4694], ["O", 0.0227, 0.0414, 0.4537], ["O", 0.8594, 0.1277, 0.5891], ["O", 0.8206, 0.212, 0.6605], ["O", 0.3237, 0.3104, 0.9031], ["O", 0.2907, 0.1399, 0.9581], ["Si", 0.7509, 0.1507, 0.6213], ["Si", 0.6487, 0.8322, 0.7381], ["O", 0.0935, 0.1234, 0.9932], ["O", 0.5385, 0.0243, 0.4563], ["O", 0.8834, 0.2069, 0.4887], ["O", 0.6637, 0.5484, 0.8864], ["Si", 0.957, 0.8341, 0.533], ["O", 0.751, 0.4169, 0.4816], ["O", 0.158, 0.5991, 0.7997], ["Si", 0.0082, 0.1406, 0.5819], ["O", 0.4838, 0.2831, 0.9618], ["O", 0.7286, 0.8072, 0.6286], ["O", 0.2867, 0.0247, 0.5771], ["O", 0.0597, 0.2727, 0.5969], ["O", 0.0498, 0.3883, 0.7892], ["O", 0.7699, 0.8975, 0.966], ["O", 0.7215, 0.6993, 0.7381], ["Si", 0.9626, 0.0835, 0.4965], ["O", 0.068, 0.2295, 0.6728], ["O", 0.465, 0.7544, 0.9503], ["O", 0.9928, 0.7959, 0.9608], ["Si", 0.9742, 0.8781, 0.8113], ["Si", 0.7146, 0.8712, 0.8234], ["Ca", 0.2125, 0.0289, 0.8146], ["Si", 0.9345, 0.293, 0.9123], ["O", 0.2362, 0.801, 0.7641], ["O", 0.3617, 0.5979, 0.75], ["O", 0.1765, 0.7413, 0.4432], ["O", 0.4046, 0.6257, 0.5387], ["O", 0.4323, 0.2323, 0.5915], ["O", 0.3227, 0.4275, 0.5047], ["O", 0.7642, 0.4794, 0.96], ["O", 0.4856, 0.8523, 0.6422], ["Si", 0.5323, 0.1262, 0.4916], ["Si", 0.6316, 0.8984, 0.6486], ["O", 0.6594, 0.0375, 0.6313], ["O", 0.0694, 0.4717, 0.7165], ["O", 0.1874, 0.4304, 0.853], ["O", 0.2214, 0.5157, 0.5738], ["O", 0.602, 0.7034, 0.5758], ["O", 0.6702, 0.2681, 0.6046], ["Si", 0.5421, 0.468, 0.6901], ["O", 0.5037, 0.798, 0.7414], ["O", 0.0789, 0.2874, 0.9031], ["O", 0.2213, 0.2609, 0.453], ["O", 0.3709, 0.8769, 0.4245], ["Si", 0.355, 0.7789, 0.6412], ["Ca", 0.6958, 0.5751, 0.822], ["Si", 0.2825, 0.5448, 0.5306], ["O", 0.2987, 0.4007, 0.7837], ["O", 0.5587, 0.5171, 0.4424], ["Si", 0.0478, 0.0045, 0.7356], ["O", 0.1359, 0.9265, 0.7042], ["O", 0.24, 0.8488, 0.6219], ["O", 0.3311, 0.7447, 0.8378], ["O", 0.878, 0.381, 0.4128], ["Si", 0.3682, 0.1347, 0.5592], ["O", 0.9801, 0.8989, 0.7635], ["O", 0.0824, 0.6916, 0.7104], ["Si", 0.3133, 0.2873, 0.4903], ["Si", 0.1762, 0.4528, 0.8061], ["O", 0.2284, 0.4047, 0.6403], ["O", 0.6574, 0.1916, 0.5075], ["Si", 0.867, 0.0325, 0.8715], ["O", 0.9357, 0.0604, 0.7086], ["Ca", 0.7951, 0.4338, 0.6372], ["O", 0.7062, 0.2281, 0.435], ["O", 0.9241, 0.2737, 0.9606], ["O", 0.899, 0.9598, 0.5142], ["Si", 0.1706, 0.9386, 0.5898], ["O", 0.447, 0.2385, 0.4765], ["O", 0.273, 0.3969, 0.972], ["O", 0.9075, 0.2956, 0.7288], ["O", 0.6911, 0.4816, 0.699]]}, "definitions": "The barrier for holes is the channel's valence edge less the insulator's, and that for electrons is the insulator's conduction edge less the channel's. By our own rule, the glass's valence edge passes over one filled level for every 20 anions, which in oxides usually puts it 0.2 to 0.7 eV under the highest, and with nitrogen can put it further. Its conduction edge passes over up to as many empty levels that are spread over fewer than ten atoms.", "run_times": ["r²SCAN and HSE06 on the channel's crystal in our DFT code (8 atoms): 26 s on 16 vCPUs (Intel Xeon).", "melt, quench and vibrations of the glass with PET-MAD, 6 runs (116 atoms): 1,632 to 4,626 s each on 4 vCPUs (AMD EPYC, Intel Xeon).", "r²SCAN relaxation of the glass in our DFT code, 6 runs (116 atoms): 121 to 606 s each on 16 vCPUs (AMD EPYC, Intel Xeon).", "levels of the glass in our DFT code, once with HSE06 and twice with dielectric-dependent PBE0, 6 runs (116 atoms): 192 to 542 s each on 16 vCPUs (AMD EPYC, Intel Xeon).", "melt and quench of the insulator on the channel with PET-MAD, 10 runs (229 atoms): 772 to 1,442 s each on 16 vCPUs (AMD EPYC, Intel Xeon).", "r²SCAN relaxation of the stack in our DFT code, 10 runs (229 atoms): 102 to 323 s each on 16 vCPUs (AMD EPYC, Intel Xeon)."]}